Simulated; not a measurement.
{"film": "amorphous In–Ga–Zn oxide (In:Ga:Zn = 2:3:1)", "defect": "one added H", "method": "Plane-wave PAW DFT in VASP 6.6.1, with the potentials In_d, Ga_d_GW, Zn, O and H, at 450 eV, in a periodic amorphous cell of about 72 metal atoms, made self-consistent at the one k-point (¼, ¼, ¼). Each run begins with a rough one in PBEsol, which in a charged cell gives a BRMIX warning, as it starts from neutral atoms. Every run is a single point at a structure that r²SCAN relaxed in our DFT code, in a cell that a learned potential had quenched. A defect's structure is a minimum from a search about one site. It needn't be the lowest there, nor its charge the stable one. The cell has one defect for about 100 O, and a uniform background cancels any charge. Its O are matched to the perfect film's by the least movement, which also names any vacant site, and a distance from the defect is from the nearest of that site and its H. r²SCAN and LAK are meta-GGAs, and HSE06 is a screened hybrid. A shift is a core electron's binding energy, as XPS sees it, less its element's mean in the perfect cell. An initial-state shift has no hole, and is that of the depth of r²SCAN's 1s level, for the metals too. A shift with the hole comes from the cost in total energy of taking an electron from one atom's O 1s, In 3d, Ga 2p or Zn 2p shell and out of the cell, while the valence electrons relax, without spin, and the atoms and the other core electrons are held. That cost less the 1s level's depth is set against its mean over eight O, or two atoms of that metal, drawn at random from the perfect cell, and the difference is added to the initial-state shift. A defect's cell is aligned with the perfect one on the levels of the half of the atoms that lie furthest from the defect. The atoms described are any hydroxyl's O, the nearest metal to any H on metal and, where electrons are trapped, the nearby metal or pair of metals whose spheres gain most s electrons in r²SCAN. Beside an H, those must also match the metals that hold the electrons in our DFT code. If that leaves no O or no metal, the most changed one is added, which is that within 4 Å whose 1s level the defect moves most, up or down. In, Ga and Zn count as bonded to O within 2.65, 2.35 and 2.5 Å, and to H within 2.45, 2.2 and 2.25, and H to O within 1.3.", "film's_making": "The film is modelled by 8 cubic, periodic and stoichiometric cells of 174 atoms, with no surface and no hydrogen of their own. A learned potential cooled each from a melt, at 10 K/ps from 1,900 to 700 K, at no pressure. r²SCAN relaxed the cells to zero pressure, though a cube keeps a shear stress of about 1 GPa, and aged them: it put a vacancy (neutral, and +2) or a proton at each O, or a hydride beside each metal atom, relaxed, undid that and relaxed again, and kept any form that was over 0.04 eV lower with no O–O or metal–metal bond. A wider search can still find lower ones. A sputtered or ALD film isn't made so, and its structure may differ.", "known_errors": "An initial-state shift can have the wrong sign beside a defect: in our first 450 or so defects, r²SCAN's hole added 0.4 to 1.0 eV at a hydroxyl, and took 0.3 to 1.0 eV from a metal with trapped electrons, 0.2 ± 0.1 from a hydride's metal and 0.1 ± 0.2 from an O beside a vacancy. Beside a charged defect that was alone, with no free carriers, the shifts would be roughly 0.2 eV higher for each positive charge and lower for each negative one, which can be 100% of them, and that isn't added. The few drawn atoms leave the zero of the shifts with a hole unsure by about 0.04 eV, or 8% of a shift of 0.5 eV. In five defects' cells, a cutoff of 600 eV or four k-points moved r²SCAN's shifts by at most 0.01 eV, or 2% of their mean size. Between gases, such shifts were within about 5% of those of PySCF with all electrons, though each metal had only two or three gases. No larger cell was tried, and no second code has repeated a film.", "lab_check": "Against hydroxyls' measured O 1s shifts in eight crystalline hydroxides and oxyhydroxides, r²SCAN's were 14% (0.16 eV) off on average, mostly too small, which passes our bar of 25%. LAK's and HSE06's were 12% off. In amorphous InGaZnO₄, ZnGa₂O₄ and ZnAl₂O₄, seven separations of O 1s from a metal's line, less the same in that metal's own oxide, were 92% (0.23 eV) off in r²SCAN, which misses that bar, though the sources themselves scatter by 0.1 to 0.3 eV. The shifts of metal–metal bonds in GaSe and InSe had the right sign and were 33% too small, but are too few for a test. No shift at a vacancy or a hydride was checked.", "series": "XPS shifts: added H atoms in amorphous In–Ga–Zn oxide (In:Ga:Zn = 2:3:1)", "cell": {"name": "cell 3, site 169", "atoms_with_no_defect": "In24 Ga36 Zn12 O102", "side_Å": 12.95, "film's_density_g/cm³": 5.81}, "charge": "−1", "hydrogen_is": "H on metal", "atoms_within_4_Å_of_the_defect_or_described_below,_by_their_numbers_in_this_cell,_xyz_in_Å": "H 174: 0.00 0.00 0.00; Ga 42: 0.34 0.67 -1.35; O 81: -0.61 1.21 1.75; O 160: -1.26 -1.70 1.07; Ga 45: -2.25 -1.09 -0.39; O 169: 1.37 -1.08 -1.84; O 147: -1.60 -0.36 -1.93; Ga 52: -1.08 -0.44 2.43; O 151: 2.08 1.55 -0.71; O 161: 2.29 -1.09 1.03; O 155: -0.68 2.31 -1.48; In 9: 1.49 -2.45 -0.28; In 15: -1.74 2.70 0.45; Ga 48: 0.68 2.40 2.28; O 173: 0.99 1.00 -3.21; In 17: 3.45 0.61 0.69; O 78: -3.53 -0.24 0.64; Ga 54: 0.35 -1.69 -3.23; O 163: 2.33 1.66 2.38; Zn 62: -2.36 1.58 -2.44; O 164: 0.18 -1.22 3.59; O 106: 0.63 3.69 0.83; Ga 57: 1.92 3.38 -0.51", "about_this_form": ["This form came from a search for H on metal, which usually isn't the lowest at this charge: in r²SCAN a hydroxyl beside a metal–metal bond is often lower."], "atoms": [{"line": "O 1s of atom 81", "is": "the most changed O within 4 Å", "neighbours_(and_how_many_O_each_metal_has)": "Ga at 1.83 Å (4 O), Ga at 1.85 Å (4 O), In at 2.27 Å (6 O); H at 2.21 Å", "from_the_defect_Å": 2.22, "in_the_perfect_film": "Ga at 1.85 Å (4 O), Ga at 1.87 Å (4 O), In at 2.27 Å (6 O)", "moved_from_there_Å": 0.33, "initial-state_shift_in_r²SCAN_eV": -0.13, "of_which_the_change_from_the_perfect_film_eV": -0.33, "shift_with_the_hole_eV": {"r²SCAN": -0.09, "LAK": -0.1, "HSE06": -0.08}}, {"line": "Ga 2p of atom 42", "is": "the nearest metal to an H on metal", "neighbours": "O at 1.93, 2.01, 2.05, 2.09 and 2.28 Å; H at 1.54 Å; nearest metal Ga at 3.02 Å", "from_the_defect_Å": 1.54, "in_the_perfect_film": "O at 1.89, 1.94, 1.96, 1.97 and 1.99 Å; nearest metal Ga at 2.91 Å", "moved_from_there_Å": 0.13, "initial-state_shift_in_r²SCAN_eV": -0.63, "of_which_the_change_from_the_perfect_film_eV": -0.6, "shift_with_the_hole_eV": {"r²SCAN": -0.85, "LAK": -0.82, "HSE06": -0.9}}], "other_atoms_within_4_Å": {"columns": "the atom (and its neighbours), its distance from the defect in Å, its initial-state shift in r²SCAN, and the change in that from the perfect film, in eV", "rows": ["O 160 (InGa2) 2.37 0.02 -0.05", "Ga 45 (4 O) 2.53 -0.03 0.01", "O 169 (In2Ga2, was InGa2) 2.54 -0.13 -0.23", "O 147 (Ga2Zn2, was Ga2Zn) 2.54 -0.41 -0.31", "Ga 52 (4 O) 2.69 0.13 -0.10", "O 151 (In2Ga2) 2.69 -0.21 -0.29", "O 161 (In3) 2.73 -0.29 0.04", "O 155 (In2GaZn) 2.83 -0.65 -0.09", "In 9 (4 O) 2.88 0.19 0.10", "In 15 (6 O) 3.24 -0.09 0.06", "Ga 48 (4 O) 3.38 -0.17 -0.09", "O 173 (In3Ga) 3.51 -0.36 -0.21", "In 17 (6 O) 3.57 -0.27 0.01", "O 78 (Ga2Zn) 3.60 -0.15 0.00", "Ga 54 (4 O) 3.66 -0.29 -0.15", "O 163 (InGa2) 3.72 -0.08 0.02", "Zn 62 (5 O) 3.74 -0.54 -0.01", "O 164 (InGa2) 3.79 0.37 -0.03", "O 106 (InGa3) 3.83 0.41 -0.04", "Ga 57 (4 O) 3.92 -0.04 -0.08"]}, "initial-state_shifts_in_r²SCAN_of_the_cell's_102_O": {"mean_change_from_the_perfect_film_of_the_12_within_4_Å_eV": -0.13, "greatest_eV": {"here": 0.86, "at_the_same_sites_in_the_perfect_film": 0.82}, "number_over_+0.8_eV": {"here": 4, "at_the_same_sites_in_the_perfect_film": 3}}, "rough_addition_to_the_shifts_beside_the_defect_if_it_were_alone,_with_no_background_or_free_carriers,_as_a_point_charge_in_the_film's_calculated_static_permittivity_eV": -0.2, "mean_seconds_for_one_hole_on_16_vCPUs,_with_the_last_two_starting_from_r²SCAN's_orbitals": {"the start in PBEsol": 227, "r²SCAN": 374, "LAK": 502, "HSE06": 2508}, "run_times": ["r²SCAN ground state, with core levels and field gradients, in VASP, 2 runs (174 to 175 atoms): 746 to 784 s each on 16 vCPUs (AMD EPYC, Intel Xeon).", "single points with a core hole in r²SCAN, then LAK, then HSE06, in VASP, 2 runs (175 atoms): 2,878 to 4,347 s each on 16 vCPUs (AMD EPYC, Intel Xeon).", "LAK ground state, with core levels and field gradients, in VASP (175 atoms): 1,037 s on 16 vCPUs (AMD EPYC).", "HSE06 ground state, with core levels and field gradients, in VASP (175 atoms): 2,957 s on 16 vCPUs (AMD EPYC)."]}